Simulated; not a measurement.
{"formula": "Zr3O3N2", "space_group": "Cm", "property": "Seebeck coefficient against doping and temperature", "of": {"carriers": "holes"}, "method": {"name": "Boltzmann equation at a constant relaxation time, on r²SCAN's bands with spin–orbit coupling", "program": "The DFT code and BoltzTraP2 26.3.1", "known_error": "In our only tests with gaps over 1 eV in r²SCAN, on three oxides and TiCoSb, whose gaps reach 2.2 eV, it fell short of all 14 measured coefficients, typically by a third. Our checks add no k-points between the lines that a note describes, so a value can occasionally be off by several times what they show, above all where many bands cross near an edge, as in a supercell."}, "notes": ["Each mass is that of one parabolic band with as many holes and the same conductivity or Seebeck coefficient.", "While one sign of carrier conducts, the coefficient depends on how the relaxation time changes with energy, and not on its length. The second set of values has scattering in proportion to the density of states, which in doped crystals missed measurements by more, nearly always falling short, and sometimes had the wrong sign.", "The highest power factor is sought among the dopings of 10¹⁷ to 10²¹ per cm³ that give the coefficient the carriers' own sign, and leave the Fermi level within 0.5 eV of the gap.", "Doping only moves the Fermi level in the static crystal's bands, which is crude at 10²¹ per cm³. Phonon drag and polarons are left out, and whether the crystal can be so doped or so heated isn't calculated.", "The remaining notes are on the crystal's structure and ground state.", "The gap in r²SCAN is typically 20 to 30% too narrow, by our tests."], "caution": "Some of these results are doubtful; see the notes after them.", "structure": {"cell": {"a": 10.695, "b": 4.01, "c": 10.71, "beta": 90.59}, "sites": [["Zr", "2a", 0, 0, 0], ["Zr", "2a", 0.0063, 0, 0.3839], ["Zr", "2a", 0.045, 0, 0.6924], ["Zr", "2a", 0.6716, 0, 0.193], ["Zr", "2a", 0.7194, 0, 0.5], ["Zr", "2a", 0.7266, 0, 0.8834], ["O", "2a", 0.1098, 0, 0.1952], ["O", "2a", 0.171, 0, 0.8634], ["O", "2a", 0.6166, 0, 0.7005], ["O", "2a", 0.8183, 0, 0.3289], ["O", "2a", 0.8206, 0, 0.0631], ["O", "2a", 0.9075, 0, 0.5561], ["N", "2a", 0.1601, 0, 0.5226], ["N", "2a", 0.565, 0, 0.3633], ["N", "2a", 0.5686, 0, 0.0188], ["N", "2a", 0.9092, 0, 0.8292]], "relaxed_in": "r²SCAN", "starting_structure": "a calculated one from the Materials Project"}, "values": {"net_doping_per_cm3": [1e+18, 1e+19, 1e+20, 1e+21], "seebeck_coefficient_microvolt_per_K": {"300 K": [684, 486, 289, 100], "600 K": [738, 539, 341, 140], "900 K": [764, 565, 367, 166]}, "seebeck_coefficient_with_scattering_by_density_of_states_microvolt_per_K": {"300 K": [644, 447, 254, 85], "600 K": [718, 520, 322, 128], "900 K": [749, 551, 352, 153]}, "seebeck_coefficient_by_axis_microvolt_per_K": {"best conducting": {"300 K": [692, 494, 297, 109], "600 K": [744, 546, 347, 145], "900 K": [766, 568, 369, 166]}, "second": {"300 K": [662, 464, 266, 63], "600 K": [709, 511, 312, 110], "900 K": [745, 547, 348, 151]}, "third": {"300 K": [649, 451, 255, 82], "600 K": [768, 570, 374, 210], "900 K": [883, 685, 489, 310]}}, "conductivity_over_relaxation_time_1e18_per_ohm_m_s": {"300 K": [0.019, 0.19, 1.9, 16], "600 K": [0.015, 0.15, 1.4, 13], "900 K": [0.011, 0.11, 1.1, 9.9]}, "conductivity_over_relaxation_time_by_axis_1e18_per_ohm_m_s": {"best conducting": {"300 K": [0.043, 0.43, 4.3, 39], "600 K": [0.035, 0.35, 3.5, 32], "900 K": [0.028, 0.28, 2.8, 25]}, "second": {"300 K": [0.013, 0.13, 1.3, 9.2], "600 K": [0.0083, 0.082, 0.8, 6.1], "900 K": [0.0057, 0.057, 0.56, 4.6]}, "third": {"300 K": [0.00048, 0.0047, 0.045, 0.29], "600 K": [0.00033, 0.0033, 0.032, 0.29], "900 K": [0.00036, 0.0037, 0.036, 0.37]}}, "fermi_level_below_the_valence_band_top_eV": {"300 K": [-0.14, -0.08, -0.02, 0.06], "600 K": [-0.34, -0.22, -0.1, 0.04], "900 K": [-0.56, -0.38, -0.2, 0.0]}, "conductivity_mass_in_electron_masses": {"300 K": [1.5, 1.5, 1.5, 1.7], "600 K": [1.9, 1.9, 1.9, 2.2], "900 K": [2.5, 2.5, 2.5, 2.8]}, "seebeck_mass_in_electron_masses": {"300 K": [4.4, 4.4, 4.3, 3.6], "600 K": [3.3, 3.3, 3.3, 2.8], "900 K": [2.7, 2.7, 2.7, 2.4]}, "highest_power_factor_over_relaxation_time_1e10_W_per_m_K2_s": {"300 K": 22, "600 K": 28, "900 K": 28}, "doping_at_that_power_factor_per_cm3": {"300 K": 4e+20, "600 K": 6e+20, "900 K": 7e+20}, "seebeck_coefficient_at_that_power_factor_microvolt_per_K": {"300 K": 174, "600 K": 191, "900 K": 196}, "gap_of_these_bands_eV": 3.19}, "ground_state": {"method": "r²SCAN", "program": "dft", "energy_above_hull_meV_per_atom": 37, "magnetic_order": "none"}, "notes_on_the_results": {"notes": ["The bands have a gap of 3.19 eV, against a gap of 3.20 eV without spin–orbit coupling.", "Within 0.3 eV of their top, the valence bands have maxima at a point near k = (1, 0.23, 0) (2 valleys), at Γ (one valley, 0.15 eV lower), at a point near k = (0.02, 0.31, −0.03) (2 valleys, in one spin–orbit branch, 0.29 eV lower) and at a point near k = (0.06, 0.31, −0.17) (2 valleys, in one spin–orbit branch, 0.30 eV lower). Here k is in the reciprocal axes of the conventional cell. Valleys with a barrier of under 15 meV between them count as one. Where the coupling parts the spins, a valley that is named for a point may lie beside it. Where two bands cross, the interpolation can make the crossing look like a valley.", "The sums count the calculated bands' states within 1.2 eV of the band edges, with BoltzTraP2's limit on the Fermi function's argument (fd._FD_XMAX) set to 60. For the second set, our script finds the mean squared velocity at each energy in bins of 0.005 meV, on up to eight randomly shifted k-meshes.", "BoltzTraP2 interpolated the bands from 1,629 k-points that symmetry leaves distinct, and misses further points near the edges by about 1 meV. The crystal's lattice planes lie up to 10.7 Å apart, so each k-point near a band edge was put on a line of 16 across the zone, at right angles to those planes. As a check, the sums were repeated with lines of half as many, and with a Fourier series that is smoother from one line to the next, each time with other random shifts. That changes the given tables of Seebeck coefficients and conductivities by 1% or less, with a coefficient's size taken as at least 86 μV/K and at most 500.", "The values without an axis are for grains of all orientations side by side. In so low a symmetry the axes are the conductivity's principal ones, which are found anew at each doping and temperature. It can conduct under 5% as well along the third as it does at best, so the coefficient there is of little use.", "The remaining notes are on the crystal's structure and ground state.", "Another structure of this formula, one from the Materials Project in space group Cm too but with its atoms arranged differently, lies 34 meV per atom below the crystal."]}, "run_times": {"this_property": ["r²SCAN+SOC single point with band energies, 3 runs (16 atoms, 48 k-points): from 26 s (bands at 50 k-points) to 1.7 min (bands at 248 k-points) on 16 vCPUs (AMD EPYC), summing to 3.0 min.", "r²SCAN+SOC single point with band energies, 6 runs (16 atoms, 48 k-points): from 1.7 min (bands at 216 k-points) to 6.7 min (bands at 215 k-points) on 16 vCPUs (Intel Xeon), summing to 21 min.", "BoltzTraP2, band interpolation and Boltzmann transport, 3 runs (16 atoms, 24 bands): from 51 s (824 irreducible k-points) to 73 s (1,629 irreducible k-points) on 4 vCPUs (Intel Xeon), summing to 3.2 min.", "BoltzTraP2, band interpolation and search for valleys (16 atoms, 24 bands, 342 irreducible k-points): 4 s on 4 vCPUs (Intel Xeon).", "Together these used 6.6 vCPU-hours."]}}